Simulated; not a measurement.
{"material": "amorphous SiO₂/largely crystalline HfO₂ with an oxide layer of 50% Mg and 50% Tm, at 3.6×10¹⁴ cations/cm²", "family": "thinner and thicker dipole layers between amorphous silica and largely crystalline hafnia", "design": {"dopant": "Mg", "codopant": "Tm", "share": 50, "cations": 4}, "added_cations_1e14_per_cm2": {"Mg": 1.81, "Tm": 1.81}, "method": "Learned potentials made this structure. NEP89 quenched the two films, and PET-MAD relaxed them, and then, with every mass set to 25 u, melted the middle of the stack at 5000 K, held it at 3200 K for 4.5 ps, cooled it to 1400 K in 9 ps and then to 100 K, and relaxed it. r²SCAN in our DFT code at 500 eV (PAW, Γ point, dipole correction) then relaxed it for up to 12 steps, towards 0.12 eV/Å. Atoms tagged 0 stayed where the potentials put them, and those tagged 2 moved as one body. The undoped stacks' and crystalline oxides' values were calculated beforehand in our DFT code, with the same PAW files. A threshold shift is the vacuum step of a blank, which is the same stack with a layer of HfO₂, less this stack's. The learned potential is poor for open 4f shells, so it melted Lu in place of Tm, and only the DFT relaxation tells the two apart. There Tm is trivalent, with its 4f electrons held in the core, so their levels are left out of the gap. The blank's layer has as many cations as this one. What HSE06 adds to the blank is taken from a blank with eight. No cell was tested for whether bonds still join the silica to the hafnia.", "check_against_measurements": "At this dose the method failed its check. With La, Al and Y, mean shifts from the blank were 0.165 V off, where predicting no shift gives 0.166, though the three came out in the measured order. From the stack with no layer, which wasn't the check's zero, they were 0.05 V off. The measured values were interpolated or scaled from other doses, and the other elements and quantities are unchecked at this one. Measured with Mg alone, in other stacks: −0.2 V (Ritzenthaler et al., ICICDT 2015) and −0.5 V (Sato et al., VLSI Symposium 2008), both at unknown doses. No measured shift was compared for Tm.", "limits": "There is no silicon channel, gate metal or fixed charge, and the layer was put at the interface by hand. The potentials have no explicit long-range electrostatics. PET-MAD's energies favour large dipoles more than r²SCAN's do, so it probably exaggerates differences between layers. The slab's free faces can set its gap. The melt's height is fixed by an assumed volume for each oxide, which the added thickness mostly repeats.", "note": "This is one small glass. Its step scatters from glass to glass by 0.6 to 1.2 V, depending on the layer, so only the mean of many is a prediction. A state's shares are as our DFT code divides it among the atoms, and another division would give other shares.", "caution": "Some of these results are doubtful; see the notes after them.", "zero_of_the_shifts": "The blank only adds HfO₂ to HfO₂, which should shift nothing, yet its vacuum step lies 0.21 ± 0.05 V from that of the stack with no layer, for an unknown cause. So the zero of these shifts is unsure by about that much, and those from the blank were mostly more negative than the measured ones.", "threshold_shift_of_all_cells_V": {"mean": -0.26, "standard_error": 0.084, "cells": 127, "mean_from_the_stack_with_no_layer": -0.047}, "r2SCAN": {"vacuum_step_hafnia_less_silica_eV": -0.579, "slab_gap_eV": 4.161, "highest_filled_state_shares": {"Si": 0.0, "O": 0.96, "Hf": 0.04, "Tm": 0.0, "Mg": 0.0}, "lowest_empty_state_shares": {"Si": 0.0, "O": 0.42, "Hf": 0.57, "Tm": 0.01, "Mg": 0.0}, "threshold_shift_V": -1.022, "largest_force_left_eV_per_angstrom": 0.702, "dopants": {"Mg": {"effective_coordination_number": 4.07, "oxygen_bond_angstrom": 1.988, "share_of_its_oxygens_on_Si": 0.67, "share_of_its_oxygens_on_Hf": 0.67}, "Tm": {"effective_coordination_number": 5.13, "oxygen_bond_angstrom": 2.188, "share_of_its_oxygens_on_Si": 0.5, "share_of_its_oxygens_on_Hf": 0.8}}, "Si_O_Si_bridges": 40, "oxygens_on_one_Si": 17, "O_O_bonds": 0}, "structure_from_the_learned_potentials": {"cell_angstrom": [10.5, 10.5, 28.0], "elements": "Si Si O O Si O O Si O Si Si Si O O O O Si Si O O O O Si O O O O O Si O Si O O O O O Si O Si O Si O O O O O O O O O Si O Si Si Si Si O Si O O O O O Si Si O O O O O O Si O O O O O O Hf O O O O O Hf O O Hf O Hf O O Hf O O O Hf Hf O Hf Hf O O Hf O O O O Hf Hf O Hf Hf Hf O O O O Hf O O O O O O O Hf O Hf Hf O O Hf O O O O Hf Hf Hf O Hf O O O O Tm O Mg O Tm Mg O", "tags": "100111101110010111010010101001011010100111000111111010001110000100111010112212212112222221111121121222211212222121211112221111112122212121211122111111111", "positions_angstrom": [[6.593, 6.404, 11.959], [10.06, 7.42, 6.546], [2.42, 7.739, 7.684], [3.134, 8.048, 10.066], [10.411, 1.883, 13.661], [0.889, 3.325, 9.831], [6.718, 3.322, 10.678], [6.4, 3.985, 7.092], [4.931, 10.041, 10.225], [4.024, 0.552, 11.203], [1.627, 1.237, 17.495], [7.18, 6.887, 6.24], [9.618, 8.591, 7.598], [4.174, 10.335, 12.633], [2.889, 2.609, 8.609], [0.755, 6.986, 11.216], [7.52, 6.971, 14.787], [7.62, 4.408, 9.912], [6.654, 5.325, 6.15], [10.211, 2.16, 12.026], [2.307, 5.9, 5.889], [6.117, 7.909, 5.509], [3.979, 4.654, 11.891], [0.992, 3.598, 7.083], [4.028, 4.304, 10.296], [8.722, 7.001, 5.68], [0.44, 4.565, 12.041], [6.251, 1.048, 8.656], [8.091, 9.01, 7.963], [7.329, 5.842, 10.592], [3.432, 8.661, 8.535], [0.794, 9.4, 10.07], [9.267, 0.796, 14.041], [0.709, 1.144, 8.53], [7.066, 0.664, 11.231], [4.889, 4.062, 7.662], [10.382, 3.446, 11.061], [2.571, 5.163, 8.363], [4.986, 8.916, 6.134], [7.526, 6.246, 13.308], [1.62, 0.173, 9.477], [9.103, 7.018, 15.272], [0.806, 8.001, 5.642], [0.138, 6.085, 7.307], [6.625, 2.439, 6.511], [2.844, 5.826, 12.13], [1.4, 1.244, 13.923], [6.082, 7.888, 11.754], [3.677, 3.504, 13.012], [9.086, 3.942, 10.291], [1.662, 8.281, 10.881], [2.778, 10.134, 8.527], [1.224, 5.899, 12.358], [1.266, 2.675, 8.418], [3.678, 4.028, 8.729], [6.469, 0.862, 7.032], [5.366, 5.363, 12.273], [6.382, 2.138, 11.666], [10.212, 3.266, 14.531], [7.447, 4.266, 8.292], [7.717, 10.283, 6.976], [4.834, 8.659, 7.74], [3.55, 8.438, 5.448], [6.472, 10.468, 9.858], [1.484, 5.181, 7.137], [7.299, 7.582, 7.726], [0.971, 6.098, 13.942], [7.627, 9.42, 9.458], [1.615, 10.158, 17.053], [5.354, 0.035, 6.107], [2.482, 0.784, 10.745], [2.321, 7.546, 6.07], [6.431, 6.591, 15.982], [8.669, 9.771, 16.69], [3.61, 4.437, 22.501], [6.055, 7.931, 22.549], [7.929, 0.871, 18.868], [6.375, 6.179, 20.737], [7.492, 0.931, 21.017], [10.207, 7.853, 18.196], [3.654, 6.176, 20.541], [6.991, 8.513, 14.479], [2.257, 7.796, 18.902], [8.909, 9.679, 20.54], [7.492, 4.43, 21.023], [8.863, 7.932, 22.498], [3.609, 0.932, 22.492], [2.243, 7.928, 21.019], [6.05, 0.927, 22.542], [2.641, 6.937, 15.138], [7.815, 2.404, 16.756], [5.257, 9.639, 17.573], [8.803, 9.224, 18.569], [8.132, 4.687, 15.525], [8.856, 0.933, 22.493], [4.822, 1.932, 11.286], [5.172, 8.96, 15.592], [10.157, 6.179, 22.126], [1.06, 6.469, 16.467], [2.243, 4.43, 21.023], [4.908, 9.677, 22.12], [6.374, 2.681, 20.735], [1.129, 9.68, 20.739], [2.498, 10.078, 13.921], [1.451, 8.636, 14.779], [6.054, 4.426, 22.552], [3.804, 10.412, 15.31], [8.902, 2.684, 20.541], [4.906, 6.178, 22.128], [2.24, 0.931, 21.021], [3.653, 2.687, 20.542], [0.876, 6.108, 18.435], [7.495, 7.929, 21.022], [3.729, 3.097, 18.459], [1.124, 6.179, 20.732], [5.204, 1.891, 17.972], [2.237, 8.791, 12.269], [6.348, 0.315, 15.33], [8.99, 2.834, 18.317], [8.861, 4.437, 22.498], [3.656, 9.677, 20.536], [1.123, 2.68, 20.731], [2.592, 1.005, 18.837], [3.215, 5.027, 15.35], [2.124, 4.508, 18.892], [0.171, 1.799, 17.815], [10.07, 5.079, 15.5], [7.433, 8.037, 18.946], [10.156, 9.679, 22.128], [3.776, 3.278, 14.993], [0.805, 7.927, 22.548], [0.799, 0.931, 22.55], [4.905, 2.68, 22.127], [3.576, 7.978, 16.639], [0.804, 4.427, 22.549], [7.594, 4.297, 18.687], [3.612, 7.93, 22.491], [3.265, 9.336, 18.163], [10.154, 2.68, 22.125], [6.522, 4.754, 16.976], [5.646, 3.523, 15.485], [6.607, 0.77, 17.281], [6.379, 9.678, 20.729], [8.902, 6.181, 20.54], [4.082, 7.948, 14.108], [6.853, 2.166, 13.185], [7.451, 10.46, 13.597], [4.784, 4.603, 17.873], [7.522, 2.943, 14.845], [2.617, 2.373, 16.706], [10.368, 8.567, 16.139], [4.26, 8.279, 12.126], [10.122, 4.607, 17.52]]}, "structure_after_r2SCAN": {"cell_angstrom": [10.5, 10.5, 28.0], "elements": "Si Si O O Si O O Si O Si Si Si O O O O Si Si O O O O Si O O O O O Si O Si O O O O O Si O Si O Si O O O O O O O O O Si O Si Si Si Si O Si O O O O O Si Si O O O O O O Si O O O O O O Hf O O O O O Hf O O Hf O Hf O O Hf O O O Hf Hf O Hf Hf O O Hf O O O O Hf Hf O Hf Hf Hf O O O O Hf O O O O O O O Hf O Hf Hf O O Hf O O O O Hf Hf Hf O Hf O O O O Tm O Mg O Tm Mg O", "tags": "100111101110010111010010101001011010100111000111111010001110000100111010112212212112222221111121121222211212222121211112221111112122212121211122111111111", "positions_angstrom": [[6.358, 6.442, 11.8], [10.06, 7.42, 6.546], [2.42, 7.739, 7.684], [3.064, 8.107, 10.06], [10.39, 2.226, 13.676], [0.702, 3.298, 9.756], [6.983, 3.24, 10.668], [6.4, 3.985, 7.092], [4.898, 10.149, 10.254], [4.027, 0.674, 11.219], [1.019, 1.661, 17.29], [7.18, 6.887, 6.24], [9.618, 8.591, 7.598], [3.991, 10.464, 12.656], [2.889, 2.609, 8.609], [0.721, 7.016, 11.057], [7.242, 7.097, 14.658], [7.638, 4.48, 9.904], [6.654, 5.325, 6.15], [9.998, 2.429, 12.063], [2.307, 5.9, 5.889], [6.117, 7.909, 5.509], [3.895, 4.778, 11.843], [0.992, 3.598, 7.083], [4.023, 4.397, 10.265], [8.722, 7.001, 5.68], [0.773, 4.573, 11.947], [6.251, 1.048, 8.656], [8.091, 9.01, 7.963], [7.056, 5.86, 10.44], [3.432, 8.661, 8.535], [0.727, 9.479, 10.008], [9.632, 0.883, 14.142], [0.709, 1.144, 8.53], [7.109, 0.661, 11.21], [4.889, 4.062, 7.662], [10.353, 3.651, 11.052], [2.571, 5.163, 8.363], [4.986, 8.916, 6.134], [7.375, 6.6, 13.074], [1.631, 0.206, 9.464], [8.821, 7.415, 15.113], [0.806, 8.001, 5.642], [0.138, 6.085, 7.307], [6.625, 2.439, 6.511], [2.905, 6.106, 12.135], [1.507, 1.852, 13.881], [5.617, 7.776, 11.431], [3.34, 3.611, 12.809], [9.158, 4.473, 10.394], [1.574, 8.357, 10.813], [2.778, 10.134, 8.527], [1.241, 6.04, 12.262], [1.266, 2.675, 8.418], [3.678, 4.028, 8.729], [6.469, 0.862, 7.032], [5.387, 5.187, 12.346], [6.5, 2.114, 11.674], [10.017, 3.61, 14.488], [7.447, 4.266, 8.292], [7.717, 10.283, 6.976], [4.834, 8.659, 7.74], [3.55, 8.438, 5.448], [6.463, 10.479, 9.881], [1.484, 5.181, 7.137], [7.299, 7.582, 7.726], [0.705, 6.389, 13.75], [7.592, 9.41, 9.445], [1.09, 10.596, 16.808], [5.354, 0.035, 6.107], [2.479, 0.88, 10.712], [2.321, 7.546, 6.07], [5.998, 6.897, 15.818], [8.322, 10.237, 16.263], [3.049, 4.977, 22.223], [5.494, 8.471, 22.27], [7.333, 1.382, 18.554], [5.814, 6.719, 20.458], [6.931, 1.471, 20.738], [9.66, 8.404, 17.958], [3.093, 6.716, 20.262], [6.701, 8.711, 14.382], [1.663, 8.333, 18.636], [8.348, 10.219, 20.261], [6.932, 4.97, 20.744], [8.302, 8.472, 22.219], [3.048, 1.472, 22.213], [1.683, 8.468, 20.74], [5.489, 1.467, 22.263], [2.347, 7.199, 15.085], [7.172, 3.035, 16.511], [4.805, 10.113, 17.5], [8.284, 9.826, 18.248], [7.694, 5.268, 15.127], [8.296, 1.473, 22.215], [4.902, 2.015, 11.356], [4.92, 9.142, 15.539], [9.596, 6.719, 21.847], [0.641, 6.893, 16.321], [1.683, 4.97, 20.744], [4.348, 10.217, 21.842], [5.813, 3.221, 20.456], [0.568, 10.22, 20.46], [2.241, 10.397, 13.792], [1.255, 8.904, 14.635], [5.493, 4.966, 22.274], [3.386, 10.587, 15.305], [8.342, 3.224, 20.262], [4.345, 6.718, 21.85], [1.679, 1.471, 20.742], [3.092, 3.227, 20.264], [0.236, 6.665, 18.267], [6.934, 8.469, 20.744], [3.02, 3.684, 18.195], [0.564, 6.719, 20.453], [4.498, 2.477, 17.692], [2.038, 8.927, 12.222], [5.881, 0.561, 15.268], [8.434, 3.358, 18.061], [8.3, 4.977, 22.22], [3.096, 10.217, 20.258], [0.562, 3.22, 20.453], [1.991, 1.498, 18.611], [2.608, 5.189, 15.142], [1.508, 5.045, 18.639], [-0.472, 2.144, 17.603], [9.736, 5.492, 15.301], [6.936, 8.634, 18.626], [9.595, 10.219, 21.849], [3.135, 3.424, 14.745], [0.244, 8.467, 22.27], [0.239, 1.471, 22.271], [4.345, 3.22, 21.849], [3.268, 8.245, 16.596], [0.243, 4.967, 22.27], [7.02, 4.791, 18.473], [3.052, 8.47, 22.212], [2.794, 9.786, 17.886], [9.594, 3.22, 21.847], [5.901, 5.047, 16.779], [5.035, 3.832, 15.241], [5.88, 1.343, 17.121], [5.819, 10.218, 20.45], [8.342, 6.721, 20.261], [3.872, 8.105, 14.112], [6.982, 2.227, 13.197], [7.613, 10.671, 14.187], [4.205, 5.147, 17.697], [6.895, 3.562, 14.541], [1.948, 2.807, 16.51], [10.103, 9.017, 15.906], [4.006, 8.362, 12.166], [9.558, 5.068, 17.312]]}, "notes_on_the_results": {"known_limit": "Where our DFT code holds a lanthanide's 4f shell in the core, it uses pslibrary's PAW files with an added f projector. That projector was set by agreement with VASP, so a repeat in VASP isn't wholly independent. "}, "run_times": ["melt and quench of 2 cells with the learned potential PET-MAD, 64 runs (153 atoms): 1,889 to 3,567 s each on 4 vCPUs (AMD EPYC, Intel Xeon).", "r²SCAN relaxation in our DFT code, 128 runs (153 atoms): 100 to 646 s each on 16 vCPUs (AMD EPYC, Intel Xeon).", "HSE06 single point in our DFT code, 4 runs (153 atoms): 414 to 759 s each on 16 vCPUs (AMD EPYC)."]}